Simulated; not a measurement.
{"material": "amorphous SiO₂/largely crystalline HfO₂ with an oxide layer of 75% Al and 25% Pb", "family": "dipole layers between amorphous silica and largely crystalline hafnia", "design": {"dopant": "Pb", "codopant": "Al", "share": 75}, "added_cations_1e14_per_cm2": {"Al": 5.44, "Pb": 1.81}, "method": "Learned potentials made this structure. NEP89 quenched the two films, and PET-MAD relaxed them, and then, with every mass set to 25 u, melted the middle of the stack at 5000 K, held it at 3200 K for 4.5 ps, cooled it to 1400 K in 9 ps and then to 100 K, and relaxed it. r²SCAN at 500 eV (PAW, Γ point, dipole correction) then relaxed it for up to 12 steps, towards 0.12 eV/Å. Atoms tagged 0 stayed where the potentials put them, and those tagged 2 moved as one body. The undoped stacks' and crystalline oxides' values were calculated beforehand in the DFT code, with the same PAW files. A threshold shift is the vacuum step of a blank, which is the same stack with a layer of HfO₂, less this stack's.", "check_against_measurements": "This method missed its check: for six elements, differences between mean shifts were 0.32 V off, where 0.25 was allowed and predicting no change gives 0.44. That supports a large change's direction, and not its size. The other quantities are unchecked. Measured with Al alone, in other stacks: +40 mV for each 10¹⁴/cm² (Suarez-Segovia et al., IEEE Electron Device Letters), and +0.12 V for 0.56 nm of its oxide (Zheng et al., IEEE Transactions on Electron Devices, 2022). No measured shift was compared for Pb.", "limits": "There is no silicon channel, gate metal or fixed charge, and the layer was put at the interface by hand. The potentials have no explicit long-range electrostatics. PET-MAD's energies favour large dipoles more than r²SCAN's do, so it probably exaggerates differences between layers. The slab's free faces can set its gap. The melt's height is fixed by an assumed volume for each oxide, which the added thickness mostly repeats.", "note": "This is one small glass. Its step scatters from glass to glass by 0.6 to 1.2 V, depending on the layer, so only the mean of many is a prediction. A state's shares are as the DFT code divides it among the atoms, and another division would give other shares.", "zero_of_the_shifts": "The blank only adds HfO₂ to HfO₂, which should shift nothing, yet its vacuum step lies 0.26 ± 0.05 V from that of the stack with no layer, for an unknown cause. So the zero of these shifts is unsure by about that much, and those from the blank were mostly more negative than the measured ones. This layer's mean shift is negative from the blank and positive from the stack with no layer, so the calculation doesn't show which way it moves a threshold.", "threshold_shift_of_all_cells_V": {"mean": -0.208, "standard_error": 0.081, "cells": 128, "mean_from_the_stack_with_no_layer": 0.057}, "r2SCAN": {"vacuum_step_hafnia_less_silica_eV": -1.744, "slab_gap_eV": 4.034, "highest_filled_state_shares": {"O": 0.81, "Si": 0.0, "Hf": 0.04, "Al": 0.01, "Pb": 0.14}, "lowest_empty_state_shares": {"O": 0.4, "Si": 0.0, "Hf": 0.6, "Al": 0.0, "Pb": 0.0}, "threshold_shift_V": 0.316, "largest_force_left_eV_per_angstrom": 0.082, "dopants": {"Al": {"effective_coordination_number": 4.05, "oxygen_bond_angstrom": 1.775, "share_of_its_oxygens_on_Si": 0.37, "share_of_its_oxygens_on_Hf": 0.47}, "Pb": {"effective_coordination_number": 4.24, "oxygen_bond_angstrom": 2.426, "share_of_its_oxygens_on_Si": 0.22, "share_of_its_oxygens_on_Hf": 0.78}}, "Si_O_Si_bridges": 44, "oxygens_on_one_Si": 8, "O_O_bonds": 0}, "structure_from_the_learned_potentials": {"cell_angstrom": [10.5, 10.5, 29.0], "elements": "O Si Si Si O O O Si O O O Si Si O Si O Si Si Si O Si O O Si O O O Si Si O O O O O Si O O Si O O Si O O O O Si O O Si O O O O Si O Si O O O Si Si O O Si O O O O O O O O O O O O O O O Hf O O O Hf O O O Hf O O Hf O Hf O O O O Hf O O O Hf O O Hf O O Hf Hf Hf O O O Hf O Hf O O O O O Hf Hf Hf Hf O O O Hf Hf O O Hf O O O Hf Hf Hf O Hf O O O Al Al Pb Al O O O Al O O Al O O Al O Pb O O O", "tags": "0011110000011011100100011010011000111010011111001101010011111000110111101221211111121212122121112112222112212112212122121212211112221222112122211111111111111111111", "positions_angstrom": [[3.377, 3.662, 6.023], [4.443, 4.417, 7.007], [6.994, 6.356, 9.196], [3.847, 2.375, 11.733], [7.734, 6.662, 12.784], [1.728, 6.273, 12.17], [4.053, 10.207, 8.472], [3.452, 9.07, 7.469], [10.32, 10.194, 5.837], [0.429, 7.787, 7.12], [9.6, 4.135, 7.334], [3.556, 8.914, 12.206], [4.727, 10.468, 9.935], [0.727, 4.237, 5.379], [5.224, 5.393, 14.585], [3.873, 1.102, 10.721], [0.983, 7.584, 11.502], [1.226, 7.245, 8.468], [0.24, 4.218, 8.453], [4.012, 5.123, 13.479], [5.361, 7.169, 6.951], [0.87, 9.965, 8.292], [9.397, 2.346, 5.346], [8.394, 7.6, 11.641], [0.902, 1.321, 10.001], [4.699, 8.564, 6.565], [8.057, 2.378, 10.02], [9.644, 3.925, 5.748], [10.428, 0.563, 8.967], [1.948, 8.84, 11.835], [9.068, 0.097, 9.776], [4.219, 6.012, 6.884], [7.773, 5.666, 7.979], [6.551, 6.678, 5.959], [1.15, 2.039, 11.386], [4.972, 3.331, 11.101], [10.141, 3.937, 9.915], [0.819, 9.331, 6.791], [3.829, 2.047, 13.295], [2.749, 7.837, 8.306], [1.814, 3.294, 6.226], [8.102, 6.987, 10.166], [1.353, 1.117, 12.727], [3.665, 9.892, 13.446], [6.648, 4.686, 13.98], [3.358, 6.02, 12.268], [6.019, 4.172, 6.614], [0.948, 5.666, 8.564], [7.693, 0.816, 10.443], [6.306, 0.341, 9.731], [9.992, 1.498, 7.713], [9.976, 7.655, 12.095], [1.41, 1.772, 5.816], [4.699, 4.499, 10.009], [2.364, 9.515, 6.341], [7.235, 5.285, 6.469], [4.045, 7.432, 12.577], [2.36, 3.073, 11.357], [0.706, 7.697, 9.918], [9.001, 3.326, 10.886], [8.02, 5.139, 13.191], [4.112, 3.984, 8.532], [5.928, 7.349, 8.479], [10.37, 1.303, 6.132], [6.139, 5.203, 9.91], [10.105, 2.534, 11.938], [1.483, 3.366, 7.824], [7.717, 9.016, 11.74], [4.497, 9.2, 10.901], [8.162, 4.308, 11.793], [3.686, 5.513, 10.756], [8.346, 4.826, 5.353], [7.263, 9.2, 17.824], [3.363, 5.296, 21.837], [10.362, 0.045, 21.834], [8.693, 1.391, 19.934], [6.862, 7.823, 21.646], [5.112, 3.903, 19.694], [1.715, 0.656, 15.336], [3.477, 7.865, 19.535], [5.101, 6.589, 19.982], [1.622, 1.391, 20.053], [9.449, 0.011, 13.604], [10.363, 3.822, 23.222], [1.377, 4.045, 19.458], [8.611, 2.528, 23.594], [6.762, 4.166, 17.894], [1.612, 1.159, 22.116], [0.257, 9.627, 18.676], [5.112, 7.781, 23.602], [3.363, 3.82, 23.219], [6.465, 6.749, 17.856], [5.114, 1.158, 22.116], [8.478, 6.614, 19.83], [10.344, 6.434, 18.079], [3.358, 6.65, 17.908], [3.361, 2.569, 21.633], [8.677, 0.007, 18.336], [3.238, 1.367, 18.04], [1.616, 4.968, 23.653], [3.362, 0.042, 21.83], [8.612, 6.414, 22.134], [1.612, 2.528, 23.587], [8.831, 4.191, 16.488], [1.695, 5.4, 17.924], [8.613, 10.225, 23.65], [10.363, 5.298, 21.841], [6.863, 7.994, 19.5], [10.361, 9.078, 23.229], [6.483, 8.261, 16.017], [1.623, 6.971, 19.954], [5.112, 2.527, 23.588], [10.355, 2.573, 21.635], [8.376, 5.681, 17.748], [5.113, 4.967, 23.652], [10.244, 7.866, 19.547], [10.353, 7.825, 21.647], [8.61, 7.782, 23.608], [8.766, 3.903, 19.321], [6.861, 2.571, 21.634], [6.864, 1.334, 18.034], [8.612, 1.161, 22.119], [6.899, 2.792, 19.46], [5.115, 6.41, 22.13], [6.864, 3.82, 23.222], [8.591, 9.125, 19.86], [2.914, 9.549, 18.664], [9.395, 4.923, 13.963], [4.846, 0.079, 18.224], [3.362, 9.076, 23.225], [6.864, 5.296, 21.838], [1.614, 10.223, 23.647], [10.352, 2.77, 19.556], [5.111, 10.223, 23.648], [1.61, 7.782, 23.6], [8.614, 4.969, 23.654], [4.998, 5.231, 18.116], [3.365, 2.772, 19.486], [6.863, 9.076, 23.228], [3.313, 4.104, 17.95], [1.613, 6.411, 22.13], [6.863, 0.043, 21.834], [3.36, 7.821, 21.645], [5.072, 1.428, 19.966], [10.154, 4.212, 15.348], [2.757, 0.771, 13.938], [9.752, 8.594, 15.139], [1.678, 0.338, 18.591], [8.326, 7.136, 16.294], [5.19, 9.14, 19.614], [5.453, 6.929, 14.973], [0.28, 1.193, 16.144], [5.082, 4.591, 15.99], [5.068, 9.606, 16.556], [10.251, 1.475, 13.469], [9.467, 0.026, 16.441], [1.047, 4.8, 16.196], [7.831, 10.103, 13.085], [0.384, 1.642, 17.865], [6.907, 2.968, 15.904], [10.251, 2.44, 14.936], [7.495, 0.987, 12.049], [7.404, 9.268, 14.583]]}, "structure_after_r2SCAN": {"cell_angstrom": [10.5, 10.5, 29.0], "elements": "O Si Si Si O O O Si O O O Si Si O Si O Si Si Si O Si O O Si O O O Si Si O O O O O Si O O Si O O Si O O O O Si O O Si O O O O Si O Si O O O Si Si O O Si O O O O O O O O O O O O O O O Hf O O O Hf O O O Hf O O Hf O Hf O O O O Hf O O O Hf O O Hf O O Hf Hf Hf O O O Hf O Hf O O O O O Hf Hf Hf Hf O O O Hf Hf O O Hf O O O Hf Hf Hf O Hf O O O Al Al Pb Al O O O Al O O Al O O Al O Pb O O O", "tags": "0011110000011011100100011010011000111010011111001101010011111000110111101221211111121212122121112112222112212112212122121212211112221222112122211111111111111111111", "positions_angstrom": [[3.377, 3.662, 6.023], [4.443, 4.417, 7.007], [6.979, 6.342, 9.187], [3.8, 2.388, 11.732], [7.652, 6.629, 12.741], [1.645, 6.256, 12.092], [4.053, 10.207, 8.472], [3.452, 9.07, 7.469], [10.32, 10.194, 5.837], [0.429, 7.787, 7.12], [9.6, 4.135, 7.334], [3.484, 8.901, 12.193], [4.698, 10.476, 9.94], [0.727, 4.237, 5.379], [5.097, 5.293, 14.472], [3.86, 1.14, 10.696], [0.91, 7.591, 11.473], [1.226, 7.245, 8.468], [0.24, 4.218, 8.453], [3.885, 5.055, 13.371], [5.361, 7.169, 6.951], [0.87, 9.965, 8.292], [9.397, 2.346, 5.346], [8.334, 7.57, 11.613], [0.91, 1.342, 9.97], [4.699, 8.564, 6.565], [8.018, 2.36, 9.956], [9.644, 3.925, 5.748], [10.428, 0.563, 8.967], [1.875, 8.838, 11.829], [9.073, 0.092, 9.783], [4.219, 6.012, 6.884], [7.773, 5.666, 7.979], [6.551, 6.678, 5.959], [1.11, 2.06, 11.359], [4.921, 3.37, 11.131], [10.12, 3.93, 9.906], [0.819, 9.331, 6.791], [3.759, 2.014, 13.286], [2.749, 7.837, 8.306], [1.814, 3.294, 6.226], [8.112, 6.944, 10.143], [1.296, 1.102, 12.674], [3.594, 9.867, 13.441], [6.529, 4.616, 13.873], [3.269, 6.006, 12.188], [6.019, 4.172, 6.614], [0.948, 5.666, 8.564], [7.683, 0.805, 10.413], [6.283, 0.321, 9.743], [9.992, 1.498, 7.713], [9.907, 7.642, 12.079], [1.41, 1.772, 5.816], [4.673, 4.507, 10.0], [2.364, 9.515, 6.341], [7.235, 5.285, 6.469], [3.956, 7.406, 12.536], [2.315, 3.097, 11.363], [0.654, 7.719, 9.891], [8.953, 3.308, 10.833], [7.911, 5.093, 13.118], [4.112, 3.984, 8.532], [5.928, 7.349, 8.479], [10.37, 1.303, 6.132], [6.115, 5.203, 9.907], [10.037, 2.491, 11.88], [1.483, 3.366, 7.824], [7.631, 8.977, 11.671], [4.434, 9.217, 10.906], [8.083, 4.281, 11.717], [3.631, 5.538, 10.676], [8.346, 4.826, 5.353], [7.109, 9.045, 17.692], [3.16, 5.142, 21.689], [10.159, -0.109, 21.686], [8.493, 1.247, 19.791], [6.659, 7.669, 21.498], [4.92, 3.747, 19.554], [1.564, 0.581, 15.257], [3.282, 7.722, 19.387], [4.9, 6.438, 19.833], [1.425, 1.232, 19.908], [9.434, -0.155, 13.501], [10.16, 3.668, 23.074], [1.185, 3.896, 19.334], [8.408, 2.374, 23.446], [6.576, 4.031, 17.769], [1.409, 1.005, 21.968], [0.069, 9.487, 18.544], [4.909, 7.627, 23.454], [3.16, 3.666, 23.071], [6.276, 6.615, 17.713], [4.911, 1.004, 21.968], [8.283, 6.469, 19.685], [10.15, 6.296, 17.94], [3.164, 6.518, 17.764], [3.158, 2.415, 21.485], [8.497, -0.138, 18.207], [3.045, 1.236, 17.891], [1.413, 4.814, 23.505], [3.159, -0.112, 21.683], [8.409, 6.26, 21.986], [1.409, 2.374, 23.439], [8.647, 4.042, 16.371], [1.508, 5.266, 17.813], [8.41, 10.071, 23.502], [10.16, 5.144, 21.693], [6.673, 7.852, 19.358], [10.158, 8.924, 23.081], [6.342, 8.165, 15.884], [1.426, 6.815, 19.804], [4.91, 2.373, 23.44], [10.152, 2.419, 21.487], [8.187, 5.555, 17.597], [4.91, 4.813, 23.504], [10.047, 7.722, 19.407], [10.15, 7.671, 21.5], [8.407, 7.628, 23.46], [8.575, 3.756, 19.189], [6.658, 2.417, 21.486], [6.669, 1.199, 17.885], [8.409, 1.007, 21.971], [6.704, 2.647, 19.32], [4.912, 6.256, 21.982], [6.661, 3.666, 23.074], [8.403, 8.984, 19.741], [2.714, 9.411, 18.53], [9.28, 4.863, 13.895], [4.642, -0.059, 18.093], [3.16, 8.922, 23.078], [6.662, 5.142, 21.69], [1.411, 10.069, 23.499], [10.156, 2.627, 19.422], [4.908, 10.069, 23.5], [1.407, 7.628, 23.452], [8.411, 4.815, 23.506], [4.811, 5.092, 17.984], [3.164, 2.631, 19.343], [6.66, 8.922, 23.08], [3.125, 3.973, 17.825], [1.41, 6.257, 21.982], [6.66, -0.111, 21.686], [3.157, 7.667, 21.497], [4.877, 1.275, 19.82], [9.983, 4.068, 15.251], [2.663, 0.74, 13.904], [9.644, 8.439, 15.052], [1.484, 0.2, 18.436], [8.162, 6.994, 16.146], [4.996, 8.981, 19.449], [5.319, 6.822, 14.865], [0.091, 1.069, 16.02], [4.919, 4.466, 15.858], [4.909, 9.486, 16.427], [10.15, 1.355, 13.349], [9.293, -0.106, 16.323], [0.879, 4.626, 16.102], [7.779, 10.041, 13.023], [0.191, 1.516, 17.735], [6.707, 2.823, 15.775], [10.056, 2.311, 14.818], [7.524, 0.978, 12.028], [7.298, 9.196, 14.49]]}, "run_times": ["melt and quench of 2 cells with the learned potential PET-MAD, 64 runs (163 atoms): 2,264 to 5,360 s each on 4 vCPUs (AMD EPYC, Intel Xeon).", "r²SCAN relaxation, 128 runs (163 atoms): 98 to 851 s each on 16 vCPUs (AMD EPYC, Intel Xeon).", "HSE06 single point, 4 runs (163 atoms): 408 to 839 s each on 16 vCPUs (AMD EPYC, Intel Xeon)."]}